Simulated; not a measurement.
{"formula": "Na2Ni(SeO4)2", "space_group": "P-1", "property": "relaxed structure and formation energy", "method": {"name": "r²SCAN+U (U = 2.4 eV on Ni)", "program": "dft", "known_error": "On oxides and halides with a U in our tests, it missed measured formation enthalpies by 0.03 eV per atom and volumes by 1% on average. Its competing phases and elements may have used any of our builds. Put on one zero, their energies agreed within 0.13 meV per atom in nine of ten, but about one magnetic run in fifty ended in another state."}, "notes": ["The hull is built from a list of measured and predicted phases of these elements, in the same method. Most of those were relaxed by a learned potential and then loosely by DFT, which in a few left the potential's cell as it was.", "The energies of the metals with a U, and of O₂, F₂ and Cl₂, each have a shift that is fitted to measured formation enthalpies.", "A label such as O1 counts that element's sites, in the structure's order.", "The formation energy is relative to bcc Na, Ni's fitted energy, trigonal Se and O₂'s fitted energy.", "Our list of phases has no other structure of this formula, so none was compared.", "In our tests on oxides of divalent Mn or Ni, the gap in r²SCAN with a U was mostly too narrow, by up to 1.8 eV.", "r²SCAN+U can choose the wrong magnetic order, or give one to a crystal that really has none."], "caution": "Some of these results are doubtful; see the notes after them.", "values": {"formation_energy_eV_per_atom": -1.274, "energy_above_hull_meV_per_atom": 29, "band_gap_eV": 3.6, "gap_is_direct": false, "least_direct_gap_eV": 3.66, "density_g_per_cm3": 3.7, "volume_Å3_per_atom": 13.49, "magnetic_order": "ferromagnetic", "kind_of_order_is_decided_in_this_method": false, "net_moment_μB_per_formula_unit": 2.0, "dimensions_of_bonding": 3, "is_polar": false, "nearest_neighbours_Å": {"Se–O": 1.63, "Ni–O": 2.02, "Na–O": 2.32}, "neighbours": {"Na": "6 O at 2.32 to 2.65 Å [distorted NaO₆ trigonal prism]", "Ni": "6 O (2 at 2.02, 2 at 2.05 and 2 at 2.29 Å) [NiO₆ octahedron, uneven bonds, angles 72 to 108°]", "Se": "4 O at 1.63 to 1.67 Å [SeO₄ tetrahedron, angles 100 to 115°]", "O1": "1 Se at 1.63 Å and 2 Na at 2.43 and 2.65 Å", "O2 and O3": "1 Se at 1.65 to 1.66 Å, 1 Ni at 2.02 to 2.05 Å (Se–O–Ni 98 to 128°) and 1 Na at 2.32 to 2.48 Å", "O4": "1 Se at 1.67 Å, 1 Ni at 2.29 Å and 2 Na at 2.41 and 2.52 Å"}, "shortest_distances_of_other_pairs_Å": {"Na–Na": 3.47, "Na–Ni": 3.86}, "lowest_mixture_of_other_formulas": [{"formula": "Na2SeO4", "space_group": "Fddd", "share_of_atoms": 0.538, "formation_energy_eV_per_atom": -1.574, "structure_is_from": "the Materials Project"}, {"formula": "NiSeO4", "space_group": "Cmcm", "share_of_atoms": 0.462, "formation_energy_eV_per_atom": -0.986, "structure_is_from": "the Materials Project"}], "energy_above_that_mixture_meV_per_atom": 29}, "structure": {"cell": {"a": 4.812, "b": 5.92, "c": 6.931, "alpha": 68.85, "beta": 78.25, "gamma": 73.4}, "sites": [["Na", "2i", 0.2726, 0.2577, 0.3461], ["Ni", "1a", 0, 0, 0], ["Se", "2i", 0.3765, 0.3182, 0.7983], ["O", "2i", 0.255, 0.6008, 0.6498], ["O", "2i", 0.1893, 0.2452, 0.033], ["O", "2i", 0.283, 0.7019, 0.174], ["O", "2i", 0.3303, 0.1034, 0.712]], "relaxed_in": "r²SCAN+U (U = 2.4 eV on Ni)", "before_relaxation": {"source": "a calculated one from the Open Quantum Materials Database", "space_group": "P-1", "cell": {"a": 4.863, "b": 5.844, "c": 7.025, "alpha": 73.49, "beta": 84.63, "gamma": 70.58}, "sites": [["Na", "2i", 0.2957, 0.2692, 0.3164], ["Ni", "1a", 0, 0, 0], ["Se", "2i", 0.3788, 0.3203, 0.7861], ["O", "2i", 0.2211, 0.6212, 0.6763], ["O", "2i", 0.2263, 0.2225, 0.0079], ["O", "2i", 0.2778, 0.7002, 0.1618], ["O", "2i", 0.3689, 0.1314, 0.6525]]}}, "notes_on_the_results": {"notes": ["DFT reaches this structure both by itself and after a learned potential has taken the relaxation's first steps. No distortion of lower symmetry was looked for, except any that an order of spins or orbitals brings, so the crystal may be unstable against one.", "Another state ties with parallel spins, which are shown by convention.", "The lowest orders that were compared lie within 1 meV per magnetic atom of each other, so in this method the crystal would order only below about 10 K, if at all, unless other pairs of spins couple more strongly.", "The crystal's relaxation moved far from the starting structure.", "Through its 6 O, Na shares edges with 1 Na and 1 Se, and corners with 2 Na (Na–O–Na 143°), 4 Ni and 4 Se. Through its 6 O, Ni shares edges with 2 Se, and corners with 8 Na and 2 Se. Through its 4 O, Se shares edges with 1 Na and 1 Ni, and corners with 4 Na and 1 Ni.", "The magnetic order is undecided, since the lowest states are too close to rank with confidence.", "Occupations of the d shells' natural orbitals, out of 1 for each spin, with U = 2.4 eV on Ni: Ni, majority 1.00 × 3, 0.99 × 2 and minority 1.00 × 2, 0.99, 0.15, 0.10.", "The band gap runs from the top of the valence bands at the zone-boundary point k = (0.5, 0, 0) in the majority spin to the bottom of the conduction bands at Γ in the other. The least direct gap within one spin lies at Γ. Here k is in the reciprocal axes of the conventional cell."]}, "run_times": {"relaxation_and_ground_state": ["The learned potential PET-OMat, first guess at the structure, which DFT may not use (13 atoms): 11 s on 4 vCPUs (Intel Xeon).", "r²SCAN+U single point, 9 runs (13 atoms): from 12 s (60 k-points, light settings) to 50 s (60 k-points, spin-polarised) on 4 vCPUs (Intel Xeon), summing to 4.1 min.", "r²SCAN+U single point, 17 runs: from 6 s (26 atoms, 30 k-points, spin-polarised, light settings) to 57 s (26 atoms, 120 k-points, spin-polarised) on 16 vCPUs, summing to 5.6 min.", "r²SCAN+U relaxation, 7 runs: from 7 s (26 atoms, 30 k-points, spin-polarised, 2 steps) to 55 s (26 atoms, 30 k-points, spin-polarised, 9 steps) on 16 vCPUs, summing to 2.7 min.", "r²SCAN+U search for the lowest filling of the orbitals (13 atoms, 18 k-points, spin-polarised, light settings): 3.9 min on 4 vCPUs (Intel Xeon).", "r²SCAN+U single point with band energies, 2 runs (13 atoms, 240 k-points, spin-polarised): 26 s (bands at 215 k-points) and 32 s (bands at 30 k-points) on 16 vCPUs (Intel Xeon).", "Together these used 3.0 vCPU-hours."]}}